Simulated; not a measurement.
{"formula": "Ti4Mo2Au3C3", "space_group": "C2/c", "property": "relaxed structure and formation energy", "method": {"name": "r²SCAN", "program": "our DFT code", "known_error": "On alloys and other crystals with few anions or none in our tests, it missed measured formation enthalpies by 0.05 eV per atom and volumes by 1.5% on average. Its competing phases and elements may have used any of our builds. Put on one zero, their energies agreed within 0.13 meV per atom in nine of ten, but about one magnetic run in fifty ended in another state."}, "notes": ["A learned potential took the relaxation's first steps, and DFT finished it. No distortion of lower symmetry was looked for, except any that an order of spins or orbitals brings, so the crystal may be unstable against one.", "The values with spin–orbit coupling rest on a further run, with no atom moved. All the others leave it out. In our tests on six compounds, our DFT code and VASP differed by 0.01 eV per atom on average in the coupling's effect on the formation energy.", "The hull is built from a list of measured and predicted phases of these elements, in the same method. Most of those were relaxed by a learned potential and then loosely by DFT, which in a few left the potential's cell as it was.", "In our tests the cohesive energies of 22 transition metals missed by 0.4 eV per atom on average, and a compound carries its elements' errors in proportion.", "The states at the Fermi level are averaged over about 0.1 eV.", "A label such as Ti1 counts that element's sites, in the structure's order.", "The formation energy is relative to ω-Ti (lower in r²SCAN than its usual form), bcc Mo, fcc Au and graphite.", "Our list of phases has no other structure of this formula, so none was compared."], "values": {"formation_energy_eV_per_atom": -0.548, "energy_above_hull_meV_per_atom": 71, "cohesive_energy_eV_per_atom": 5.81, "band_gap_eV": 0.0, "states_at_fermi_level_per_eV_per_atom": 0.46, "unenhanced_sommerfeld_coefficient_mJ_per_K2_per_mol_of_atoms": 1.09, "density_g_per_cm3": 10.14, "volume_Å3_per_atom": 13.78, "magnetic_order": "none", "formation_energy_with_spin_orbit_eV_per_atom": -0.562, "band_gap_with_spin_orbit_eV": 0.0, "states_at_fermi_level_with_spin_orbit_per_eV_per_atom": 0.45, "dimensions_of_bonding": 3, "is_polar": false, "nearest_neighbours_Å": {"Mo–C": 2.04, "Ti–C": 2.09, "Ti–Au": 2.83}, "neighbours": {"Ti1 and Ti2": "3 C at 2.09 to 2.15 Å, 3 Au at 2.83 to 2.85 Å, 4 Mo at 2.86 to 3.11 Å and 5 Ti at 2.95 to 3.10 Å", "Mo": "3 C (1 at 2.04 and 2 at 2.10 Å), 1 Mo at 2.79 Å, 8 Ti at 2.86 to 3.11 Å and 3 Au (1 at 2.88, 1 at 2.89 and 1 at 2.91 Å)", "Au1 and Au2": "4 Ti at 2.83 to 2.85 Å, 2 Mo at 2.88 to 2.91 Å and 6 Au at 2.96 to 3.12 Å [anticuboctahedron]", "C1": "2 Mo at 2.04 Å and 4 Ti (2 at 2.14 and 2 at 2.15 Å) [CMo₂Ti₄ octahedron, angles 86 to 94°]", "C2": "4 Ti (2 at 2.09 and 2 at 2.14 Å) and 2 Mo at 2.10 Å [CTi₄Mo₂ octahedron, angles 83 to 94°]"}, "lowest_mixture_of_other_formulas": [{"formula": "TiAu2", "space_group": "Cmcm", "share_of_atoms": 0.375, "formation_energy_eV_per_atom": -0.489, "structure_is_from": "our own calculations"}, {"formula": "TiC", "space_group": "Fm-3m", "share_of_atoms": 0.25, "formation_energy_eV_per_atom": -0.98, "structure_is_from": "the Materials Project"}, {"formula": "Ti2MoC3", "space_group": "P6_3/mmc", "share_of_atoms": 0.25, "formation_energy_eV_per_atom": -0.761, "structure_is_from": "our own calculations"}, {"formula": "Mo", "share_of_atoms": 0.125}], "energy_above_that_mixture_meV_per_atom": 71}, "structure": {"cell": {"a": 9.171, "b": 5.32, "c": 13.891, "beta": 102.52}, "sites": [["Ti", "8f", 0.1121, 0.0796, 0.0879], ["Ti", "8f", 0.2196, 0.0859, 0.412], ["Mo", "8f", 0.0606, 0.4146, 0.922], ["Au", "4e", 0, 0.9041, 0.25], ["Au", "8f", 0.161, 0.4203, 0.2488], ["C", "4c", 0.25, 0.25, 0], ["C", "8f", 0.0851, 0.244, 0.5]], "relaxed_in": "r²SCAN", "before_relaxation": {"source": "a calculated one from the Open Quantum Materials Database", "space_group": "C2/c", "cell": {"a": 9.189, "b": 5.322, "c": 14.048, "beta": 102.5}, "sites": [["Ti", "8f", 0.1118, 0.0798, 0.087], ["Ti", "8f", 0.2198, 0.086, 0.4129], ["Mo", "8f", 0.0604, 0.4143, 0.9216], ["Au", "4e", 0, 0.9087, 0.25], ["Au", "8f", 0.1624, 0.4205, 0.249], ["C", "4c", 0.25, 0.25, 0], ["C", "8f", 0.0844, 0.2462, 0.5]]}}, "notes_on_the_results": {"notes": ["Through its 3 C, each Ti shares edges with 2 Ti and 1 Mo, and corners with 5 Ti (Ti–C–Ti 92 to 180°) and 4 Mo. Through its 3 C, Mo shares edges with 2 Ti and 1 Mo, and corners with 8 Ti and 1 Mo (Mo–C–Mo 180°). That count leaves out Au.", "No lower state came from starting with parallel or opposed spins."]}, "run_times": {"relaxation_and_ground_state": ["The learned potential PET-MAD, first guess at the structure, which DFT may not use (24 atoms): 11 s on 4 vCPUs (AMD EPYC).", "Our DFT code, r²SCAN single point, 12 runs: from 8 s (24 atoms, 36 k-points, spin-polarised) to 59 s (48 atoms, 48 k-points, spin-polarised, light settings) on 16 vCPUs, summing to 6.0 min.", "Our DFT code, r²SCAN relaxation (24 atoms, 120 k-points, 5 steps): 37 s on 16 vCPUs (Intel Xeon).", "Our DFT code, r²SCAN single point with band energies (24 atoms, 180 k-points, bands at 215 k-points): 86 s on 16 vCPUs (Intel Xeon).", "Our DFT code, r²SCAN single point with density of states (24 atoms, 64 k-points, 512-point k-mesh for the density of states): 34 s on 16 vCPUs (Intel Xeon).", "Our DFT code, r²SCAN+SOC single point with density of states (24 atoms, 64 k-points, 512-point k-mesh for the density of states): 2.8 min on 16 vCPUs (Intel Xeon).", "Together these used 3.0 vCPU-hours."]}}